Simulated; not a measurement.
{"formula": "Ti5MnCo4", "space_group": "P4/mmm", "property": "electric field gradients and quadrupole couplings", "method": {"name": "r²SCAN", "program": "dft", "known_error": "In our tests on 74 crystals, none a known magnet or with a U, 83 quadrupole couplings lay typically 10% from the measured ones, but small ones can be far off, and in four salts with nearly degenerate d orbitals Fe's Mössbauer splittings were mostly 1.6 to 3 times too large."}, "notes": ["The gradients are for atoms at rest. Vzz is the tensor's principal value of largest size. A coupling is the size of eQVzz/h, for the isotope's tabulated quadrupole moment Q (Stone, IAEA, INDC(NDS)-0833, 2021). A site's number counts its element's sites in the structure's order.", "The gradients are those of the magnetic state, whose order, uneven filling of the orbitals or slight distortion can give a site a gradient or an asymmetry that the structure's symmetry forbids. Where it makes a site's atoms differ, the largest is given. An NQR line leaves out the hyperfine field of that order, which would split it.", "The remaining notes are on the crystal's structure and ground state.", "r²SCAN can give a metal moments that are too large, or that the real one lacks, and can choose the wrong order."], "caution": "Some of these results are doubtful; see the notes after them.", "structure": {"cell": {"a": 2.979, "c": 14.892}, "sites": [["Ti", "1a", 0, 0, 0], ["Ti", "2g", 0, 0, 0.2016], ["Ti", "2g", 0, 0, 0.404], ["Mn", "1d", 0.5, 0.5, 0.5], ["Co", "2h", 0.5, 0.5, 0.1007], ["Co", "2h", 0.5, 0.5, 0.2993]], "relaxed_in": "r²SCAN", "starting_structure": "a calculated one from the Alexandria database"}, "values": {"sites": {"Ti1": {"Vzz_1e21_V_per_m2": -0.06, "asymmetry": 0.0, "isotope": "49Ti", "quadrupole_coupling_size_MHz": 0.329, "highest_NQR_line_MHz": 0.071}, "Ti2": {"Vzz_1e21_V_per_m2": 0.33, "asymmetry": 0.0, "isotope": "49Ti", "quadrupole_coupling_size_MHz": 1.95, "highest_NQR_line_MHz": 0.418}, "Ti3": {"Vzz_1e21_V_per_m2": 0.42, "asymmetry": 0.0, "isotope": "49Ti", "quadrupole_coupling_size_MHz": 2.54, "highest_NQR_line_MHz": 0.544}, "Mn": {"Vzz_1e21_V_per_m2": 2.2, "asymmetry": 0.0, "isotope": "55Mn", "quadrupole_coupling_size_MHz": 17.6, "highest_NQR_line_MHz": 5.27}, "Co1": {"Vzz_1e21_V_per_m2": 0.19, "asymmetry": 0.0, "Vzz_axis": "along c", "isotope": "59Co", "quadrupole_coupling_size_MHz": 1.98, "highest_NQR_line_MHz": 0.424}, "Co2": {"Vzz_1e21_V_per_m2": -1.61, "asymmetry": 0.0, "Vzz_axis": "along c", "isotope": "59Co", "quadrupole_coupling_size_MHz": 16.4, "highest_NQR_line_MHz": 3.51}}}, "ground_state": {"method": "r²SCAN", "program": "dft", "energy_above_hull_meV_per_atom": 0, "magnetic_order": "ferromagnetic", "kind_of_order_is_decided_in_this_method": false}, "notes_on_the_results": {"notes": ["At Co1, a coarser mesh of k-points changes the gradient by 7%.", "By Löwdin's projections, Co1's d orbitals hold 7.79 electrons, and dxy + dx²−y² − (dxz + dyz)/2 − dz² is 0.00, with z along the axis of Vzz; Co2's d orbitals hold 7.83 electrons, and dxy + dx²−y² − (dxz + dyz)/2 − dz² is 0.00, with z along the axis of Vzz. These counts move charge from anions to cations, so they compare only between sites with like neighbours, and to about 0.03 electron. A positive imbalance makes Vzz more positive, but uneven p orbitals, which aren't counted, often outweigh it.", "At Ti1, Ti2, Ti3 and Mn, a coarser mesh of k-points may change the gradient by up to a quarter, or by 0.04 × 10²¹ V/m² where it is small.", "The remaining notes are on the crystal's structure and ground state.", "The magnetic order is undecided, since the lowest states are too close to rank with confidence."]}, "run_times": {"this_property": ["r²SCAN single point with electric field gradients, 2 runs (10 atoms, spin-polarised): 69 s (1,350 k-points) and 97 s (2,888 k-points) on 16 vCPUs (AMD EPYC).", "r²SCAN single point (10 atoms, 676 k-points, spin-polarised): 2.2 min on 4 vCPUs (AMD EPYC).", "Together these used 53 vCPU-minutes."]}}